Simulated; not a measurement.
{"formula": "LiTlNd2Mo4O16", "space_group": "C2/c", "property": "Bader charges", "method": {"name": "r²SCAN, with Bader's analysis of the density", "program": "our DFT code", "known_error": "In our tests on ten compounds of lanthanides with 4f in the core, our DFT code's charge on the lanthanide was 0.03 to 0.08 e higher than VASP's, and no other element's differed by more."}, "notes": ["Sites are numbered by element in the order of the structure's list, and are given only where an element's atoms differ by 0.05 e or more.", "A Bader charge is not an oxidation state: in a salt it's usually smaller, and in an alloy it also counts how the atoms share the space.", "Our own script averages the atoms' charges, and gives any maximum of the density on a bond between two like atoms of a non-metal or metalloid to those atoms.", "The values leave out spin–orbit coupling.", "The remaining notes are on the crystal's structure and ground state.", "Nd is calculated as trivalent, with its 4f electrons held in the core, so their moment and levels are left out. Its PAW file is pslibrary's, regenerated with an added f projector that was set by agreement with VASP.", "The gap in r²SCAN is usually too narrow, but the 4f levels that are left out, above all Pr's and Tb's, can really lie inside a wide gap, and make the real one narrower still.", "The ground state's values with spin–orbit coupling are our DFT code's without it, plus the changes that VASP finds in r²SCAN, since our DFT code can't add it with our PAW files that hold 4f electrons in the core."], "values": {"mean_charges_e": {"Li": 0.92, "Tl": 0.89, "Nd": 2.32, "Mo": 2.75, "O": -1.09}, "charges_of_unlike_sites_e": {"O1": -0.99, "O2": -1.0, "O3": -1.18, "O4": -1.21, "O5": -1.05, "O6": -1.03, "O7": -1.1, "O8": -1.16}, "mean_basin_volumes_Å3": {"Li": 3.4, "Tl": 28.2, "Nd": 16.0, "Mo": 9.9, "O": 14.7}}, "structure": {"cell": {"a": 5.331, "b": 12.956, "c": 19.656, "beta": 93.43}, "sites": [["Li", "4e", 0, 0.1848, 0.25], ["Tl", "4e", 0, 0.4649, 0.25], ["Nd", "8f", -0.0001, 0.3536, 0.0337], ["Mo", "8f", 0.0127, 0.2474, 0.6495], ["Mo", "8f", 0.0168, 0.0621, 0.0929], ["O", "8f", 0.1024, 0.0936, 0.3298], ["O", "8f", 0.1263, 0.3635, 0.8296], ["O", "8f", 0.1509, 0.1658, 0.0431], ["O", "8f", 0.1704, 0.2611, 0.5694], ["O", "8f", 0.2222, 0.044, 0.6022], ["O", "8f", 0.231, 0.2119, 0.715], ["O", "8f", 0.235, 0.1561, 0.8651], ["O", "8f", 0.2452, 0.4802, 0.5401]], "relaxed_in": "r²SCAN", "starting_structure": "a calculated one from the Materials Project"}, "ground_state": {"method": "r²SCAN", "program": "our DFT code", "energy_above_hull_meV_per_atom": 0, "magnetic_order_without_4f_moments": "none"}, "run_times": {"this_property": ["Our DFT code, r²SCAN single point with Bader charges (48 atoms, 75 k-points): 43 s on 16 vCPUs (AMD EPYC)."]}}